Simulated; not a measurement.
{"formula": "Y4NSe2S", "space_group": "P2/m", "property": "orbital make-up of the electronic states", "method": {"name": "r²SCAN, with Löwdin's projections of the states", "program": "our DFT code", "known_error": "In our tests on 61 crystals, our DFT code and VASP agreed within 0.05 eV on a centre and 1 point on a share nine times in ten, but another choice of orbitals often changes a share by 10 to 60% of itself, and typically moves a centre by 0.1 eV, or by 0.3 for an early metal's d and 0.7 for a metal's p."}, "notes": ["Our DFT code projects the states on free atoms' orbitals, made orthogonal by Löwdin's method, and our own script averages over energy, so counts and shares are approximate.", "A shell's centre is the mean energy of the middle 80% of its filled states, over all its element's atoms, and its marks are the means around their 10% and 90% points. Its count includes its share of the bonds, so a formally empty shell has one too.", "What a shell has below the lowest energy that is counted, as in the 2s bands of N, O and F, is left out, so its count can be short.", "Energies are from the Fermi level, and states are counted down to −12 eV. A shell may have gaps between its marks, so its centre is a mean and needn't be a level. Weight in a distant band can pull a mark far out, and the centre too.", "Densities of states are of both spins, and are converged to about 5%, except beside narrow peaks and in dips. Those at the Fermi level are averaged over about 0.1 eV, so beside a steep edge they take in its tail.", "The rest of the states lies in shells that aren't named, such as most elements' outer s, or in no orbital, as between the atoms. Most metals' empty p shells aren't projected on, so their neighbours' counts and shares take in part of that weight.", "The d shell of Y is wide enough to take in part of the neighbours' states, so its weight in the filled states and at the Fermi level can be too high.", "These states are calculated without spin–orbit coupling, which would split Se 4p."], "values": {"filled_shells": {"Y 4d": {"electrons_per_atom": 1.8, "centre_eV": -3.4, "lower_mark_eV": -6.1, "upper_mark_eV": -0.4}, "N 2p": {"electrons_per_atom": 4.1, "centre_eV": -4.0, "lower_mark_eV": -4.7, "upper_mark_eV": -3.5}, "Se 4p": {"electrons_per_atom": 4.7, "centre_eV": -4.61, "lower_mark_eV": -6.1, "upper_mark_eV": -3.3}, "S 3p": {"electrons_per_atom": 4.6, "centre_eV": -5.7, "lower_mark_eV": -6.6, "upper_mark_eV": -4.4}}, "states_at_the_fermi_level_per_eV_per_atom": 0.35, "mean_states_per_eV_per_atom_in_ranges_from_the_fermi_level": {"−1.5 to 0 eV": 0.24, "−0.3 to 0 eV": 0.26, "0 to 0.3 eV": 0.33, "0 to 1.5 eV": 0.48}, "shares_at_the_fermi_level_percent": {"Y 4d": 84, "Se 4p": 5, "N 2p": 2, "S 3p": 2, "the rest": 6}, "states_at_the_fermi_level_per_eV_per_atom_of_its_element": {"Y 4d": 0.59, "N 2p": 0.062, "Se 4p": 0.076, "S 3p": 0.056}}, "structure": {"cell": {"a": 6.695, "b": 3.817, "c": 6.882, "beta": 108.5}, "sites": [["Y", "2m", 0.235, 0, 0.788], ["Y", "2n", 0.2134, 0.5, 0.2042], ["N", "1a", 0, 0, 0], ["Se", "1f", 0, 0.5, 0.5], ["Se", "1g", 0.5, 0, 0.5], ["S", "1e", 0.5, 0.5, 0]], "relaxed_in": "r²SCAN", "starting_structure": "a calculated one from the Alexandria database"}, "ground_state": {"method": "r²SCAN", "program": "our DFT code", "energy_above_hull_meV_per_atom": 46, "magnetic_order": "none"}, "notes_on_the_results": {"notes": ["Within 1.5 eV of the Fermi level the density of states, per eV and atom and averaged over about 0.1 eV, is highest (0.71) at +1.40 eV. Within 1.5 eV of the Fermi level it is lowest (0.095) at the lower end of that range."]}, "run_times": {"this_property": ["Our DFT code, r²SCAN single point with density of states (8 atoms, 324 k-points, 1,870-point k-mesh for the density of states): 30 s on 16 vCPUs (AMD EPYC)."]}}